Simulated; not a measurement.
{"formula": "Cr6GaSi", "space_group": "Pm-3", "property": "magnetic ordering temperature, exchange couplings and magnons", "method": {"name": "r²SCAN linear response, with a classical Monte Carlo", "program": "The DFT code and UppASD 6.0.2"}, "notes": ["The spins are turned slightly, with all the electrons free to relax, and the energy is mapped on E = −Σ J e·e over pairs of unit vectors, so a positive J favours parallel spins.", "The response is on a k-mesh of 896 points, with 92 empty bands and a smearing of 0.1 eV.", "The model leaves out anisotropy, which can hold a collinear order against a small gain.", "The Curie–Weiss temperature is much rougher than an ordering temperature, and can have the wrong sign where couplings compete.", "A coupling's neighbours are the number of such pairs that an atom of its first site has, on average.", "The remaining notes are on the crystal's structure and ground state.", "r²SCAN puts the magnetic metals Cr, Fe and Co too low in energy beside many of their compounds, so one that has been made can seem unstable, most of all where that element is among its competing phases.", "r²SCAN can give a metal moments that are too large, or that the real one lacks, and can choose the wrong order."], "caution": "Some of these results are doubtful; see the notes after them.", "values": {"neel_temperature_K": null, "mean_field_temperature_K": null, "curie_weiss_temperature_K": -3430, "model_keeps_the_order": false, "magnon_bandwidth_meV": null, "mean_spins_with_what_they_induce_μB": {"Cr": 1.91}, "chief_couplings": [{"pair": "Cr–Cr", "distance_Å": 2.26, "neighbours": 1, "spins": "opposed", "J_meV": -211.1}, {"pair": "Cr–Cr", "distance_Å": 2.37, "neighbours": 1, "spins": "opposed", "J_meV": -162.5}, {"pair": "Cr–Cr", "distance_Å": 2.84, "neighbours": 8, "spins": "half opposed", "J_meV": {"from": -57.2, "to": -40.9}}, {"pair": "Cr–Cr", "distance_Å": 4.3, "neighbours": 8, "spins": "half opposed", "J_meV": {"from": -11.0, "to": -8.1}}, {"pair": "Cr–Cr", "distance_Å": 4.36, "neighbours": 2, "spins": "parallel", "J_meV": -5.4}, {"pair": "Cr–Cr", "distance_Å": 4.36, "neighbours": 2, "spins": "parallel", "J_meV": -3.4}, {"pair": "Cr–Cr", "distance_Å": 4.36, "neighbours": 4, "spins": "opposed", "J_meV": -1.5}, {"pair": "Cr–Cr", "distance_Å": 4.63, "neighbours": 2, "spins": "parallel", "J_meV": 9.4}, {"pair": "Cr–Cr", "distance_Å": 4.63, "neighbours": 2, "spins": "parallel", "J_meV": -3.0}, {"pair": "Cr–Cr", "distance_Å": 4.63, "neighbours": 2, "spins": "parallel", "J_meV": 2.1}]}, "structure": {"cell": {"a": 4.631}, "sites": [["Cr", "6f", 0.2556, 0, 0.5], ["Ga", "1a", 0, 0, 0], ["Si", "1b", 0.5, 0.5, 0.5]], "relaxed_in": "r²SCAN", "starting_structure": "a calculated one, made by putting other elements into a structure from the Materials Project or the Crystallography Open Database and relaxing it with the learned potential PET-OMat"}, "ground_state": {"method": "r²SCAN", "program": "dft", "energy_above_hull_meV_per_atom": 74, "magnetic_order": "antiferromagnetic"}, "notes_on_the_results": {"notes": ["With all its spins parallel, the crystal lies 53 meV per spin above this order in r²SCAN, which is far less than in the model. So its spins don't follow the model, and none of these values can be relied on.", "In this calculation it is a metal.", "All of one atom's couplings add up to: Cr +446 meV. In such a sum each counts as positive where it favours this order. The model fades them out between 7 and 14 Å, and each sum is of the faded ones, though the chief couplings are given whole. Pairs that the crystal's symmetry relates have different couplings in this order, which no Heisenberg model on a rigid lattice would give. One cause may be that the order strains the cell, so that the pairs' lengths differ from those listed by up to 0.04 Å. The couplings are therefore averaged for all but the magnons, and then add up to: Cr +416 meV. In the model, parallel spins lie 652 meV per spin above this order, with the structure held.", "Cooled in UppASD, the model ends in a spiral or canted state, 5.3 meV per spin below this order. That gain is 2.5% of the cooled state's energy. In that state the Cr–Cr pairs at 2.84 Å that are opposed in this order have a mean cosine of 0.00, and the Cr–Cr pairs at 2.84 Å that are parallel in this order have a mean cosine of 0.00.", "In a classical Monte Carlo (UppASD) the cooled state orders at 494 K, against 1650 K in mean field. Since that state isn't the collinear order that was calculated, neither of its temperatures is given as a value. Couplings from small turns may not hold so far from the calculated order, so they suggest only that turning some spins would lower it.", "The remaining notes are on the crystal's structure and ground state.", "In its magnetic order, a distortion strains the crystal by up to 1.0%, which is averaged out in the structure that is given."]}, "run_times": {"this_property": ["r²SCAN single point (8 atoms, 128 k-points, spin-polarised, light settings): 9 s on 4 vCPUs (AMD EPYC).", "r²SCAN single point with exchange couplings (8 atoms, 896 k-points, spin-polarised): 31 min on 16 vCPUs (AMD EPYC).", "UppASD, classical Heisenberg Monte Carlo temperature scan with the model's ground state and spin waves (6 spins and 2,070 couplings per cell, supercells of some thousands of spins): 68 s on 16 vCPUs (AMD EPYC).", "Together these used 8.5 vCPU-hours."]}}